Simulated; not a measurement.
{"step": "HCN* → CN* + H*", "face": "ε-TaN(10-11)", "about": "Part of a network of reactions for the thermal atomic layer deposition of TaN on itself. The slab was cut from the crystal at rev-vdW-DF2's lattice (a = 5.210, c = 2.913 Å), and is 9.2 Å thick, with its lowest 58% of atoms held and N outermost. In rev-vdW-DF2 it had the lowest surface energy of 12 endings with the film's own formula, of 4 low-index faces that aren't polar, each in its smallest cell. In rev-vdW-DF2's tests of this slab with Cl, CO and an adatom, a finer k-mesh than the energies' moved an energy of adsorption by up to 0.02 eV (0.7%), a wider cell (where the site was the same) by 0.006 eV (0.3%), and more held layers by 0.03 eV (1.1%), where the percentages are of those energies' mean size. Vibrations are taken on a rigid slab, so by the reduced mass the stretch of a bond to one of its N, other than H's, can be a quarter or more too low. The film is taken to be this form of the crystal, though it may grow in another, or be amorphous.", "method": "Plane-wave PAW DFT in our DFT code. rev-vdW-DF2 made the structures and vibrations, from starts that learned potentials proposed, and r²SCAN+rVV10, optB88-vdW and RPBE are single points on those structures. optB88-vdW is close kin to rev-vdW-DF2, so their agreement shows little, and RPBE has no dispersion, so it binds large fragments too weakly. A star marks what is adsorbed. Each fragment is alone in its cell on a clean face, where a film that grows is crowded and rough. Energies are electronic, with no zero-point energy unless they say so. The slab is Ta48N48, with its lowest 56 atoms held, in a cell of 1.12 nm² by 25 Å, with a dipole correction. Its k-mesh is 2×2 shifted for structures and 3×3 shifted for energies, which are extrapolated from a Gaussian smearing of 0.2 eV. Each energy had a search for lower electronic states. rev-vdW-DF2's also tested for a magnet, and the other methods have spin only where it found one. Wavenumbers are with the slab held still, so by the reduced mass the stretch of a bond to one of its atoms is too low, by up to about half where that atom is much the lighter. Reactants and products are each at their lowest found, and apart, from runs that aren't among those timed here. Free molecules and solids were relaxed in rev-vdW-DF2 too, in cells and meshes of their own, and each method has one cutoff for them and the slab. Atoms count as bonded within 1.22 times the sum of their covalent radii plus 0.1 Å, and hollows of different stacking aren't told apart.", "search": "The learned potential PET-MAD began 18 scans and 40 guesses with the bonds half made, and refined the lowest, which it also tried at 24 other places. Another learned potential climbed from 32 copies of the lowest tops. DFT tried 3 of the lowest paths, and a lower one may exist. Moves between sites and conformers are taken to be faster than the step. One calculator jumped between all these structures, which is the likely cause of any warning on its trajectory's energy.", "known_errors": ["Against 15 barriers of small molecules on Ru, Rh, Ir and NiAl, derived from measurements (three are those of functionals that match molecular beams, one of them RPBE), the mean absolute error was 0.41 eV (46% of the mean size) in rev-vdW-DF2, 0.50 (55%) in r²SCAN+rVV10, 0.35 (39%) in optB88-vdW and 0.16 (18%) in RPBE. On average rev-vdW-DF2 put the 7 from the gas 0.56 eV (77%) too low, the 5 splittings on the surface 0.29 eV (31%) too low and the 3 recombinations 0.28 eV (22%) too high. In rev-vdW-DF2, 29 differences between them of over 0.2 eV (0.87 on average) were 58% off, and 86% had the right sign. So rev-vdW-DF2 missed our pass mark (0.2 eV and 25%, with differences under 50% off and 85% right in sign). RPBE met it. Trends between faces are barely tested. No measured case had a halogen, a precursor or a large ligand, or was on Mo or a silicide.", "A random 162 steps were searched again on PET-MAD alone, about three times as hard and from another seed. In rev-vdW-DF2 its top was over 0.1 eV lower (about 14% of a typical barrier) in 24, and that much higher in 11. Only 10 of the lower ones were converged saddles that lead to the products, and those were at most 0.5 eV lower.", "As a test of the program alone, VASP made r²SCAN+rVV10 single points on the same structures for 1099 steps of smaller fragments without spin. Its barriers differed from our DFT code's by a mean 0.004 eV (0.6% of their mean size), and by at most 0.03."], "outcome": "The top is a saddle that was converged on DFT's forces, with a negative curvature along its mode. DFT relaxations from its two sides gave the structures before and after it. Those could stop at 0.05 eV/Å, so either may be a shelf and no true minimum.", "top_above_the_reactants_eV": {"rev-vdW-DF2": 1.05, "r²SCAN+rVV10": 1.13, "optB88-vdW": 1.03, "RPBE": 1.05, "range": "0.10 eV, 9% of their mean size (0.10 eV without RPBE)"}, "top_above_the_free_molecule_eV": {"rev-vdW-DF2": -2.25, "r²SCAN+rVV10": -2.52, "optB88-vdW": -2.21, "RPBE": -1.39, "range": "1.13 eV, 54% of their mean size (0.31 eV without RPBE)", "signs": "agree"}, "reaction_energy_eV": {"rev-vdW-DF2": -0.04, "r²SCAN+rVV10": 0.03, "optB88-vdW": -0.06, "RPBE": -0.06, "range": "0.09 eV, of values near zero (0.09 eV without RPBE)", "signs": "too near zero to tell"}, "rates": {"about": "By transition-state theory, at kT/h over the highest in free energy of the top and the two sides, with no tunnelling, diffusion or count of equivalent paths. Where two fragments meet, a constant is per site, and is to be multiplied by both coverages. The adsorbate's atoms vibrate harmonically on a rigid slab, with imaginary modes and those under 50 cm⁻¹ raised to that, which understates the entropy of what is loosely bound.", "°C": [200, 300, 400], "forward": {"rev-vdW-DF2_zero_point_change_to_the_top_eV": -0.15, "rev-vdW-DF2_prefactor_over_the_top_at_300_°C_per_s": "1.2e+13", "log10_rate_constant_per_s": {"rev-vdW-DF2": [3.4, 5.2, 6.4], "r²SCAN+rVV10": [2.5, 4.4, 5.8], "optB88-vdW": [3.6, 5.3, 6.5], "RPBE": [3.4, 5.2, 6.4], "range": [1.1, 0.9, 0.7], "range_without_RPBE": [1.1, 0.9, 0.7]}}, "backward": {"rev-vdW-DF2_zero_point_change_to_the_top_eV": -0.07, "rev-vdW-DF2_prefactor_over_the_top_at_300_°C_per_s": "1.1e+13", "log10_rate_constant_per_s": {"rev-vdW-DF2": [2.1, 4.1, 5.4], "r²SCAN+rVV10": [1.9, 3.9, 5.3], "optB88-vdW": [2.0, 4.0, 5.4], "RPBE": [1.9, 3.9, 5.3], "range": [0.2, 0.2, 0.1], "range_without_RPBE": [0.2, 0.2, 0.1]}}, "from_the_gas": {"about": "Of an ideal gas that is trapped at every collision, and then either leaves or takes this step, on 15 sites a nm².", "collisions_per_site_and_s_at_10_Pa": [16000.0, 14000.0, 13000.0], "log10_chance_per_collision": {"rev-vdW-DF2": [0.0, 0.0, 0.0], "r²SCAN+rVV10": [0.0, 0.0, 0.0], "optB88-vdW": [0.0, 0.0, 0.0], "RPBE": [0.0, 0.0, 0.0], "range": [0.0, 0.0, 0.0], "range_without_RPBE": [0.0, 0.0, 0.0]}}}, "in_rev-vdW-DF2": {"apart": {"HCN*": "C to 3 Ta; N to 3 Ta", "CN*": "C to 3 Ta; N to 2 Ta", "H*": "H to 2 Ta"}, "along_the_path": {"before": {"eV_against_the_top_on_the_structures_mesh": -0.89, "parting_C1–H2_Å": 1.11, "bonded": "C to 3 Ta; N to 2 Ta"}, "top": {"eV_against_the_top_on_the_structures_mesh": 0.0, "parting_C1–H2_Å": 1.75, "bonded": "C to 4 Ta; H to 1 Ta; N to 2 Ta"}, "after": {"eV_against_the_top_on_the_structures_mesh": -0.93, "parting_C1–H2_Å": 4.46, "bonded": "C to 3 Ta; H to 2 Ta; N to 2 Ta"}}, "at_the_top": {"bonds_to_the_slab_Å": {"C1–Ta(s)": [2.16, 2.42, 2.74, 2.77], "H2–Ta(s)": [1.91], "N3–Ta(s)": [2.13, 2.19]}, "own_bonds_Å": {"C1–N3": 1.29}, "bader_charge_e": -1.58, "bader_charges_e": {"C1": 0.05, "H2": -0.29, "N3": -1.34}, "work_function_eV": {"clean": 4.28, "with_it": 4.66}, "d_band_centre_of_the_bonded_atoms_when_clean_eV": 0.9, "largest_move_of_a_slab_atom_Å": 0.12, "wavenumbers_cm-1": "785i 255 323 427 483 565 819 1319 1396", "structure_Å": "C1 0.00 0.00 0.46; H2 0.06 -1.61 1.14; N3 0.99 0.81 0.65; Ta(s) 1.75 -0.07 -1.20; Ta(s) -1.72 -0.09 -0.84; Ta(s) 0.47 -2.57 -0.47; Ta(s) 0.44 2.53 -0.49"}}, "notes": ["No barrier was sought between the gas and its adsorbed state."], "run_times": ["a search for a fragment's poses with the learned potential PET-MAD (99 atoms): 316 s on 16 vCPUs (Intel Xeon).", "a search for a step's saddles with the learned potential PET-MAD (99 atoms): 707 s on 16 vCPUs (AMD EPYC).", "rev-vdW-DF2 search for a saddle and its ends in our DFT code, with the learned potential PET-MAD choosing the steps, 2 runs (99 atoms): 970 to 1,313 s each on 16 vCPUs (AMD EPYC, Intel Xeon).", "rev-vdW-DF2 relaxation of a slab in our DFT code (96 atoms): 72 s on 16 vCPUs (AMD EPYC).", "rev-vdW-DF2 single point on a slab in our DFT code, with a search for lower electronic states, 3 runs (96 to 99 atoms): 51 to 1,028 s each on 16 vCPUs (Intel Xeon).", "r²SCAN+rVV10 single point on a slab in our DFT code, with a search for lower electronic states, 2 runs (96 to 99 atoms): 308 to 514 s each on 16 vCPUs (AMD EPYC, Intel Xeon).", "optB88-vdW single point on a slab in our DFT code, with a search for lower electronic states, 2 runs (96 to 99 atoms): 78 to 104 s each on 16 vCPUs (AMD EPYC).", "RPBE single point on a slab in our DFT code, with a search for lower electronic states, 2 runs (96 to 99 atoms): 143 to 153 s each on 16 vCPUs (AMD EPYC, Intel Xeon).", "searches for saddles and their ends with a learned potential, and not DFT (99 atoms): 23 s on one shared H100.", "rev-vdW-DF2 force constants of an adsorbate by finite differences in our DFT code (99 atoms): 1,442 s on 16 vCPUs (Intel Xeon)."]}